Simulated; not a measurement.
{"formula": "Fe5O7", "space_group": "Cm", "property": "band gap and magnetic moments under pressure", "method": {"name": "r²SCAN+U (U = 2.5 eV on Fe), from cells of slightly less and more volume with the shape and atoms relaxed, at 0 K", "program": "dft", "known_error": "In our tests of r²SCAN on nine mostly stiff crystals without moments, the gap's dE/d ln V was on average 1.0 eV from the measured one and its dE/dP 7 meV per GPa, though a soft crystal's error per GPa can be many times that, and those tests say nothing of a magnet's slopes."}, "notes": ["The remaining notes are on the crystal's structure and ground state.", "In our tests on oxides, the gap in r²SCAN with a U missed measured ones by 0.5 eV on average, and was about as often too wide as too narrow.", "r²SCAN+U can choose the wrong magnetic order, or give one to a crystal that really has none.", "With a U, an order of the d orbitals can distort a crystal far more than it really does."], "caution": "Some of these results are doubtful; see the notes after them.", "values": {"gap_slope_with_pressure_meV_per_GPa": -23.3, "gap_slope_with_log_volume_eV": 4.46, "least_direct_gap_slope_with_log_volume_eV": 2.51, "log_moment_slope_with_log_volume": 0.12, "hydrostatic_bulk_modulus_GPa": 191}, "structure": {"cell": {"a": 9.618, "b": 2.882, "c": 8.766, "beta": 105.06}, "sites": [["Fe", "2a", 0, 0, 0], ["Fe", "2a", 0.1067, 0, 0.4028], ["Fe", "2a", 0.2171, 0, 0.826], ["Fe", "2a", 0.4116, 0, 0.5965], ["Fe", "2a", 0.8072, 0, 0.2221], ["O", "2a", 0.062, 0, 0.6267], ["O", "2a", 0.1435, 0, 0.1955], ["O", "2a", 0.369, 0, 0.0422], ["O", "2a", 0.4572, 0, 0.3697], ["O", "2a", 0.6069, 0, 0.9083], ["O", "2a", 0.7632, 0, 0.4692], ["O", "2a", 0.844, 0, 0.7705]], "relaxed_in": "r²SCAN+U (U = 2.5 eV on Fe)", "starting_structure": "a calculated one from the Materials Project"}, "ground_state": {"method": "r²SCAN+U", "program": "dft", "energy_above_hull_meV_per_atom": 126, "band_gap_eV": 0.46, "magnetic_order": "ferrimagnetic"}, "notes_on_the_results": {"notes": ["With 2% less and more volume (steps of 0.02 in ln V), and the shape and atoms relaxed, in the same magnetic order, the pressure changes by +4.03 and −3.61 GPa, which is a bulk modulus of 191 GPa. Each 1% of volume changes a by 0.30%, b by 0.30% and c by 0.41%, and the angles too.", "The r²SCAN+U gap changes by −86 meV when squeezed and by +92 meV when stretched, so dE/d ln V is 4.46 eV and dE/dP is −23.3 meV per GPa.", "The least direct gap changes by −48 meV when squeezed and by +52 meV when stretched, so its dE/d ln V is 2.51 eV and its dE/dP is −13.1 meV per GPa.", "The integral of the spin density's size, which is 1.79 μB per atom, changes by −0.25% when squeezed and by +0.24% when stretched, so d ln m/d ln V is 0.12. The net moment doesn't change.", "Its elastic constants didn't settle whether the structure is mechanically stable, and these results are for it with its symmetry kept.", "The remaining notes are on the crystal's structure and ground state.", "The crystal's relaxation began in space group C2/m with 12 atoms in the primitive cell, and didn't keep that symmetry."]}, "run_times": {"this_property": ["r²SCAN+U relaxation in a fixed cell, 7 runs (12 atoms, 400 k-points, spin-polarised): from 2.8 min (8 steps) to 11 min (9 steps) on 16 vCPUs, summing to 42 min.", "r²SCAN+U single point with band energies, 3 runs (12 atoms, 400 k-points, bands at 74 k-points, spin-polarised): 32 to 38 s each on 16 vCPUs (AMD EPYC), summing to 1.8 min.", "Together these used 12 vCPU-hours."]}}